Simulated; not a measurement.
{"material": "amorphous SiO₂/largely crystalline HfO₂ with an oxide layer of 75% Ba and 25% Dy", "family": "dipole layers between amorphous silica and largely crystalline hafnia", "design": {"dopant": "Ba", "codopant": "Dy", "share": 25}, "added_cations_1e14_per_cm2": {"Ba": 5.44, "Dy": 1.81}, "method": "Learned potentials made this structure. NEP89 quenched the two films, and PET-MAD relaxed them, and then, with every mass set to 25 u, melted the middle of the stack at 5000 K, held it at 3200 K for 4.5 ps, cooled it to 1400 K in 9 ps and then to 100 K, and relaxed it. r²SCAN in our DFT code at 500 eV (PAW, Γ point, dipole correction) then relaxed it for up to 12 steps, towards 0.12 eV/Å. Atoms tagged 0 stayed where the potentials put them, and those tagged 2 moved as one body. The undoped stacks' and crystalline oxides' values were calculated beforehand in our DFT code, with the same PAW files. A threshold shift is the vacuum step of a blank, which is the same stack with a layer of HfO₂, less this stack's. The learned potential is poor for open 4f shells, so it melted Y in place of Dy, and only the DFT relaxation tells the two apart. There Dy is trivalent, with its 4f electrons held in the core, so their levels are left out of the gap.", "check_against_measurements": "This method missed its check: for six elements, differences between mean shifts were 0.32 V off, where 0.25 was allowed and predicting no change gives 0.44. That supports a large change's direction, and not its size. The other quantities are unchecked. No measured shift was compared for Ba. Measured with Dy alone, in other stacks: about −0.25 V from a 1 nm cap, of which an unknown share reached the interface (Van Elshocht et al., Journal of Vacuum Science and Technology B 27, 209, 2009).", "limits": "There is no silicon channel, gate metal or fixed charge, and the layer was put at the interface by hand. The potentials have no explicit long-range electrostatics. PET-MAD's energies favour large dipoles more than r²SCAN's do, so it probably exaggerates differences between layers. The slab's free faces can set its gap. The melt's height is fixed by an assumed volume for each oxide, which the added thickness mostly repeats.", "note": "This is one small glass. Its step scatters from glass to glass by 0.6 to 1.2 V, depending on the layer, so only the mean of many is a prediction. A state's shares are as our DFT code divides it among the atoms, and another division would give other shares.", "caution": "Some of these results are doubtful; see the notes after them.", "zero_of_the_shifts": "The blank only adds HfO₂ to HfO₂, which should shift nothing, yet its vacuum step lies 0.26 ± 0.05 V from that of the stack with no layer, for an unknown cause. So the zero of these shifts is unsure by about that much, and those from the blank were mostly more negative than the measured ones.", "threshold_shift_of_all_cells_V": {"mean": -1.202, "standard_error": 0.08, "cells": 128, "mean_from_the_stack_with_no_layer": -0.937}, "r2SCAN": {"vacuum_step_hafnia_less_silica_eV": -0.453, "slab_gap_eV": 4.022, "highest_filled_state_shares": {"O": 0.94, "Si": 0.0, "Hf": 0.03, "Ba": 0.01, "Dy": 0.01}, "lowest_empty_state_shares": {"O": 0.61, "Si": 0.18, "Hf": 0.01, "Ba": 0.14, "Dy": 0.06}, "threshold_shift_V": -1.192, "largest_force_left_eV_per_angstrom": 0.326, "dopants": {"Ba": {"effective_coordination_number": 5.08, "oxygen_bond_angstrom": 2.694, "share_of_its_oxygens_on_Si": 0.65, "share_of_its_oxygens_on_Hf": 0.42}, "Dy": {"effective_coordination_number": 4.13, "oxygen_bond_angstrom": 2.173, "share_of_its_oxygens_on_Si": 0.5, "share_of_its_oxygens_on_Hf": 0.38}}, "Si_O_Si_bridges": 41, "oxygens_on_one_Si": 14, "O_O_bonds": 0}, "structure_from_the_learned_potentials": {"cell_angstrom": [10.5, 10.5, 29.0], "elements": "O Si Si O O Si Si O O Si O O Si O O O O O Si O O O O O O O O O Si O O Si O O O Si Si O O O Si O O O Si O O Si O O Si Si Si O Si O O O O Si O O Si Si Si O Si Si O O O O O O Hf O Hf Hf O O O O Hf Hf O Hf O O O O O O Hf Hf O O Hf Hf O O Hf O O Hf Hf O O O O Hf Hf O O Hf O O Hf O O O O O Hf O O Hf O Hf O Hf O O O O Hf O O O Hf O O O O Hf O Ba O Dy O O O O Dy O Ba O O Ba Ba Ba Ba", "tags": "01110100000101101000111101010101000000001111011110100011100101011101100111221122212122111222121122112212222111121121112212121211122222121122112111111111111111111", "positions_angstrom": [[0.079, 10.281, 7.439], [7.237, 4.017, 11.487], [7.07, 6.47, 9.896], [0.926, 3.581, 9.599], [1.404, 2.57, 7.235], [6.724, 3.717, 8.769], [5.028, 10.358, 6.803], [2.867, 2.865, 5.125], [10.083, 4.404, 7.459], [9.795, 4.608, 5.847], [2.537, 8.238, 8.207], [7.839, 3.551, 10.014], [1.362, 2.436, 5.614], [8.818, 9.02, 11.645], [4.361, 9.243, 10.824], [9.0, 10.304, 5.28], [8.645, 6.85, 9.976], [5.268, 10.115, 8.382], [1.043, 3.939, 8.035], [8.203, 4.44, 5.496], [8.574, 9.21, 8.962], [6.294, 7.948, 9.964], [0.981, 2.122, 11.82], [6.66, 6.986, 14.445], [4.459, 1.349, 6.5], [5.856, 0.732, 15.393], [0.972, 0.906, 5.223], [1.714, 6.43, 9.954], [0.024, 10.211, 5.801], [10.268, 3.611, 14.534], [4.045, 9.175, 6.27], [5.424, 1.858, 10.705], [6.815, 3.069, 7.279], [0.403, 8.743, 5.28], [2.076, 5.134, 7.64], [9.358, 0.05, 8.491], [3.682, 5.298, 7.862], [0.218, 3.483, 5.087], [10.279, 6.094, 5.397], [7.656, 1.917, 5.16], [3.009, 5.739, 10.728], [0.061, 4.645, 12.065], [6.708, 5.573, 11.28], [2.537, 4.341, 11.412], [0.621, 7.326, 6.02], [3.989, 5.396, 9.445], [5.502, 2.817, 9.382], [5.59, 9.539, 9.881], [6.342, 0.434, 10.522], [2.228, 7.192, 5.81], [8.042, 6.486, 15.174], [4.264, 2.882, 5.971], [7.805, 0.562, 6.025], [8.265, 0.832, 7.57], [6.935, 1.283, 16.449], [3.969, 1.54, 11.194], [6.68, 5.386, 8.704], [6.435, 10.212, 6.021], [4.238, 3.925, 7.228], [9.603, 4.5, 13.395], [4.31, 6.599, 7.108], [0.348, 8.516, 9.939], [3.308, 7.849, 6.818], [1.083, 3.616, 11.275], [1.192, 7.569, 8.919], [9.939, 0.854, 9.718], [7.058, 3.302, 5.708], [9.196, 8.394, 10.251], [3.743, 6.558, 11.87], [5.545, 3.432, 5.091], [0.199, 7.421, 7.605], [7.212, 2.887, 16.488], [9.647, 7.228, 20.116], [3.572, 7.239, 16.434], [4.14, 3.752, 22.388], [0.258, 3.754, 23.862], [5.696, 9.19, 19.813], [3.205, 7.26, 18.451], [5.555, 5.506, 21.905], [3.025, 5.501, 22.1], [2.7, 0.25, 23.91], [8.348, 0.44, 16.479], [6.803, 2.001, 23.488], [0.53, 5.499, 19.772], [8.277, 5.502, 22.1], [6.804, 9.0, 23.488], [2.805, 3.867, 16.255], [1.595, 0.308, 19.909], [6.943, 0.293, 20.224], [7.949, 7.25, 23.912], [5.508, 3.754, 23.86], [5.552, 2.004, 21.902], [2.939, 3.703, 18.217], [1.554, 8.999, 23.489], [7.266, 8.728, 18.627], [9.636, 3.85, 20.266], [1.554, 5.5, 23.49], [4.141, 7.252, 22.389], [9.78, 9.119, 18.268], [9.799, 5.447, 18.03], [1.554, 2.001, 23.488], [0.258, 0.254, 23.861], [8.24, 3.845, 12.726], [9.391, 3.752, 22.388], [9.39, 7.253, 22.388], [0.258, 7.256, 23.864], [0.303, 2.005, 21.904], [9.314, 2.172, 18.288], [9.619, 0.31, 20.246], [8.695, 7.32, 18.189], [5.682, 5.283, 19.794], [3.026, 9.0, 22.1], [1.911, 5.649, 18.18], [8.207, 4.033, 17.938], [7.95, 0.25, 23.91], [1.634, 3.747, 19.854], [8.342, 0.112, 18.638], [4.454, 3.691, 20.311], [2.699, 7.248, 23.912], [3.026, 2.003, 22.099], [7.313, 5.922, 18.809], [8.276, 9.002, 22.1], [2.956, 0.314, 18.343], [2.7, 3.751, 23.913], [1.75, 7.231, 20.092], [9.39, 0.252, 22.387], [4.326, 0.237, 20.215], [5.622, 1.909, 19.741], [6.474, 0.945, 18.005], [4.139, 0.252, 22.387], [5.508, 0.256, 23.861], [0.305, 5.506, 21.905], [8.276, 2.003, 22.098], [5.507, 7.255, 23.863], [0.646, 8.988, 19.792], [0.304, 9.005, 21.904], [2.982, 0.174, 16.292], [4.164, 2.048, 18.319], [6.805, 5.5, 23.489], [5.555, 9.005, 21.905], [4.716, 7.243, 20.091], [4.458, 5.289, 18.24], [7.95, 3.75, 23.912], [0.333, 2.108, 19.75], [7.702, 5.274, 16.228], [3.85, 1.309, 13.842], [1.982, 8.904, 18.234], [5.2, 7.926, 12.485], [9.176, 5.95, 14.044], [1.583, 1.977, 18.05], [8.85, 7.524, 16.147], [4.486, 9.156, 18.208], [4.554, 9.206, 15.932], [6.181, 2.804, 11.861], [2.029, 0.586, 9.832], [4.357, 9.262, 13.804], [6.82, 3.522, 19.317], [1.053, 5.796, 15.822], [8.884, 0.99, 11.927], [5.119, 5.084, 15.738], [0.239, 1.546, 16.001]]}, "structure_after_r2SCAN": {"cell_angstrom": [10.5, 10.5, 29.0], "elements": "O Si Si O O Si Si O O Si O O Si O O O O O Si O O O O O O O O O Si O O Si O O O Si Si O O O Si O O O Si O O Si O O Si Si Si O Si O O O O Si O O Si Si Si O Si Si O O O O O O Hf O Hf Hf O O O O Hf Hf O Hf O O O O O O Hf Hf O O Hf Hf O O Hf O O Hf Hf O O O O Hf Hf O O Hf O O Hf O O O O O Hf O O Hf O Hf O Hf O O O O Hf O O O Hf O O O O Hf O Ba O Dy O O O O Dy O Ba O O Ba Ba Ba Ba", "tags": "01110100000101101000111101010101000000001111011110100011100101011101100111221122212122111222121122112212222111121121112212121211122222121122112111111111111111111", "positions_angstrom": [[0.079, 10.281, 7.439], [7.203, 3.994, 11.41], [6.991, 6.466, 9.906], [0.94, 3.517, 9.58], [1.404, 2.57, 7.235], [6.708, 3.728, 8.744], [5.028, 10.358, 6.803], [2.867, 2.865, 5.125], [10.083, 4.404, 7.459], [9.795, 4.608, 5.847], [2.537, 8.238, 8.207], [7.841, 3.57, 9.953], [1.362, 2.436, 5.614], [8.81, 8.995, 11.599], [4.095, 9.172, 10.519], [9.0, 10.304, 5.28], [8.562, 6.844, 9.949], [5.268, 10.115, 8.382], [1.043, 3.939, 8.035], [8.203, 4.44, 5.496], [8.574, 9.176, 8.893], [6.212, 7.949, 10.001], [0.874, 2.274, 12.018], [6.671, 7.788, 13.721], [4.459, 1.349, 6.5], [5.894, 1.636, 14.498], [0.972, 0.906, 5.223], [1.668, 6.418, 9.934], [0.024, 10.211, 5.801], [10.288, 4.345, 14.327], [4.045, 9.175, 6.27], [5.355, 1.831, 10.632], [6.815, 3.069, 7.279], [0.403, 8.743, 5.28], [2.076, 5.134, 7.64], [9.358, 0.05, 8.491], [3.682, 5.298, 7.862], [0.218, 3.483, 5.087], [10.279, 6.094, 5.397], [7.656, 1.917, 5.16], [2.936, 5.744, 10.733], [-0.11, 4.786, 11.707], [6.617, 5.526, 11.242], [2.438, 4.363, 11.453], [0.621, 7.326, 6.02], [3.945, 5.396, 9.47], [5.526, 2.761, 9.31], [5.472, 9.489, 9.831], [6.18, 0.339, 10.588], [2.228, 7.192, 5.81], [8.089, 7.298, 14.377], [4.264, 2.882, 5.971], [7.805, 0.562, 6.025], [8.265, 0.832, 7.57], [7.026, 2.159, 15.522], [3.85, 1.685, 11.015], [6.606, 5.396, 8.686], [6.435, 10.212, 6.021], [4.238, 3.925, 7.228], [9.485, 4.857, 13.074], [4.31, 6.599, 7.108], [0.317, 8.482, 9.932], [3.308, 7.849, 6.818], [0.968, 3.66, 11.225], [1.186, 7.573, 8.904], [9.843, 0.802, 9.794], [7.058, 3.302, 5.708], [9.155, 8.374, 10.201], [3.552, 6.569, 11.949], [5.545, 3.432, 5.091], [0.199, 7.421, 7.605], [7.346, 3.762, 15.644], [9.697, 7.977, 19.134], [3.757, 7.987, 15.515], [4.14, 4.454, 21.427], [0.258, 4.456, 22.901], [5.756, 9.867, 18.88], [3.297, 7.993, 17.489], [5.555, 6.208, 20.944], [3.026, 6.203, 21.139], [2.7, 0.952, 22.95], [8.372, 1.217, 15.413], [6.804, 2.702, 22.527], [0.618, 6.261, 18.819], [8.277, 6.204, 21.139], [6.804, 9.702, 22.528], [3.007, 4.518, 15.36], [1.599, 1.011, 19.017], [6.98, 0.965, 19.252], [7.949, 7.952, 22.951], [5.509, 4.456, 22.899], [5.553, 2.706, 20.942], [3.025, 4.414, 17.367], [1.555, 9.701, 22.529], [7.264, 9.405, 17.598], [9.596, 4.57, 19.208], [1.554, 6.202, 22.53], [4.141, 7.954, 21.428], [9.795, 9.826, 17.274], [9.93, 6.204, 17.108], [1.554, 2.703, 22.527], [0.259, 0.956, 22.901], [8.209, 3.892, 12.655], [9.392, 4.453, 21.427], [9.391, 7.955, 21.428], [0.258, 7.958, 22.903], [0.304, 2.707, 20.944], [9.367, 2.782, 17.374], [9.63, 0.976, 19.293], [8.702, 7.969, 17.171], [5.751, 5.985, 18.881], [3.027, 9.702, 21.139], [2.03, 6.352, 17.231], [8.399, 4.745, 17.26], [7.95, 0.952, 22.95], [1.641, 4.471, 18.943], [8.382, 0.793, 17.679], [4.439, 4.393, 19.332], [2.699, 7.95, 22.952], [3.026, 2.705, 21.138], [7.492, 6.614, 18.185], [8.276, 9.704, 21.139], [2.992, 1.02, 17.522], [2.7, 4.452, 22.953], [1.808, 7.946, 19.15], [9.39, 0.954, 21.426], [4.366, 0.94, 19.28], [5.67, 2.61, 18.798], [6.568, 1.724, 17.046], [4.14, 0.954, 21.426], [5.508, 0.958, 22.9], [0.306, 6.208, 20.945], [8.277, 2.704, 21.137], [5.508, 7.957, 22.903], [0.636, 9.669, 18.829], [0.305, 9.707, 20.943], [3.043, 0.931, 15.477], [4.232, 2.738, 17.384], [6.805, 6.202, 22.529], [5.555, 9.706, 20.944], [4.757, 7.942, 19.139], [4.568, 5.998, 17.303], [7.95, 4.452, 22.952], [0.381, 2.789, 18.807], [7.705, 6.402, 15.723], [3.611, 2.496, 13.506], [2.009, 9.618, 17.303], [4.88, 8.202, 12.36], [8.947, 6.365, 13.301], [1.652, 2.699, 17.16], [9.072, 8.365, 15.097], [4.496, 9.883, 17.338], [4.723, 10.118, 15.133], [6.154, 2.778, 11.762], [1.904, 0.361, 10.227], [4.101, 9.873, 13.172], [6.858, 4.214, 18.451], [1.313, 6.535, 14.823], [8.568, 0.836, 12.112], [5.311, 5.682, 14.934], [0.338, 1.997, 15.128]]}, "notes_on_the_results": {"known_limit": "Where our DFT code holds a lanthanide's 4f shell in the core, it uses pslibrary's PAW files with an added f projector. That projector was set by agreement with VASP, so a repeat in VASP isn't wholly independent. "}, "run_times": ["melt and quench of 2 cells with the learned potential PET-MAD, 64 runs (161 atoms): 2,192 to 5,043 s each on 4 vCPUs (AMD EPYC, Intel Xeon).", "r²SCAN relaxation in our DFT code, 128 runs (161 atoms): 113 to 1,314 s each on 16 vCPUs (AMD EPYC, Intel Xeon).", "HSE06 single point in our DFT code, 4 runs (161 atoms): 537 to 1,134 s each on 16 vCPUs (AMD EPYC, Intel Xeon)."]}